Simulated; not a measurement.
{"formula": "BaAgAuSiTe4", "space_group": "C2", "property": "Pockels effect", "method": {"name": "r²SCAN perturbation theory for χ⁽²⁾, the Raman tensors and the Born charges, and r²SCAN+rVV10 finite displacements for the vibrations at Γ, in a clamped cell at 0 K and at low optical frequency", "program": "The DFT code, with our own scripts for combining those by Veithen, Gonze and Ghosez's formula", "known_error": "The error of these figures isn't known, since our tests against measurement counted no such run."}, "notes": ["The values leave out spin–orbit coupling.", "The remaining notes are on the crystal's structure and ground state.", "r²SCAN+rVV10 puts Cu's and Ag's filled d levels too high, so such a compound's gap is typically 0.6 to 1.1 eV too narrow, and can close."], "caution": "Some of these results are doubtful; see the notes after them.", "values": {"largest_r_pm_per_V": null, "largest_n3r_pm_per_V": null, "largest_n3r_over_the_permittivity_along_the_field_pm_per_V": null}, "structure": {"cell": {"a": 10.66, "b": 8.776, "c": 7.334, "beta": 131.82}, "sites": [["Ag", "2a", 0, 0, 0], ["Ba", "2b", 0, 0.6621, 0.5], ["Au", "2a", 0, 0.3273, 0], ["Si", "2b", 0, 0.1592, 0.5], ["Te", "4c", 0.1858, 0.3233, 0.8836], ["Te", "4c", 0.1899, -0.0048, 0.494]], "relaxed_in": "r²SCAN+rVV10", "starting_structure": "a calculated one from the Open Quantum Materials Database"}, "ground_state": {"method": "r²SCAN+rVV10", "program": "dft", "energy_above_hull_meV_per_atom": 33, "magnetic_order": "none"}, "notes_on_the_results": {"notes": ["This run failed a check, so its figures are only in these notes, as calculated, and aren't given as values. In r²SCAN+rVV10 the gap is only 0.25 eV, under our limit of 0.3 eV, below which a response of third order may be far off. In r²SCAN+rVV10 the least direct gap is only 0.32 eV, under our limit of 0.7 eV, below which a response of third order depends strongly on the gap, and may not be converged.", "The electrons' response keeps r²SCAN's own gap, which is about 0.4 eV on its k-mesh, though a mesh can miss the band edges. The cell is clamped, as above its acoustic resonances, so the part that a piezoelectric strain adds is left out.", "r in pm/V, with its electrons' and its ions' parts in brackets, and x along a, y along b and z normal to both: r₂₂ = −119 (−116, −2.79), r₄₃ = −50.8 (−47.1, −3.75), r₃₂ = −42.4 (−38.5, −3.92), r₄₁ = +24.3 (+16.1, +8.17), r₁₂ = −20.5 (−19.6, −0.90), r₆₃ = +17.5 (+15.7, +1.75), and the other independent entries are smaller.", "The largest coefficient for any polarisation of the light and direction of the field is 119 pm/V, for light polarised along b and a field along b. The clamped permittivity along that field is 12.0.", "Of that coefficient, taken as positive, the electrons give +116 pm/V and the ions +2.79. The ions' largest parts come from the vibrations at 78 cm⁻¹ (+3.31 pm/V, with its kinetic energy 46% on Te and 42% on Ba), 121 cm⁻¹ (−1.86 pm/V, with 73% on Te and 25% on Ba) and 137 cm⁻¹ (−1.72 pm/V, with 99% on Te).", "The electrons' refractive index n at low frequency is 3.012 for light polarised along b; 3.175 at θ = 58° from z and φ = 0° from x; 3.358 at θ = 32° from z and φ = 180° from x (x lies along a, and z is normal to a and b). A field E changes the refractive index n by −n³rE/2.", "The product n³r reaches 3331 pm/V, for light polarised at θ = 62° from z and φ = 102° from x, and a field at θ = 66° from z and φ = 101° from x. There n is 3.088 and r is 113 pm/V, of which the electrons give +109 pm/V and the ions +4.01. The ions' largest parts come from the vibrations at 78 cm⁻¹ (+2.54 pm/V, with its kinetic energy 46% on Te and 42% on Ba) and 137 cm⁻¹ (−1.43 pm/V, with 99% on Te).", "The ratio of n³r to the clamped permittivity along the field reaches 272 pm/V, for about the same light and field as r."]}, "run_times": {"this_property": ["r²SCAN DFPT Raman tensors and χ⁽²⁾ with their ground state (8 atoms, 48 k-points, 6×6×6 k-mesh for the density and further k-points of its own for the field's response): 27 min on 16 vCPUs (Intel Xeon).", "r²SCAN+rVV10 finite-difference Γ-point phonons with their ground state, 2 runs (8 atoms): 3.9 min (180 k-points) and 15 min (648 k-points) on 16 vCPUs (AMD EPYC).", "r²SCAN DFPT permittivity and Born charges with their ground state (8 atoms, 180 k-points, 9×9×9 k-mesh for the density and further k-points of its own for the field's response): 2.4 min on 16 vCPUs (AMD EPYC).", "Together these used 13 vCPU-hours."]}}